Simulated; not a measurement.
{"formula": "TlCd2InCl8", "space_group": "C2/m", "property": "relaxed structure and formation energy", "method": {"name": "r²SCAN+rVV10", "program": "our DFT code"}, "notes": ["A learned potential took the relaxation's first steps, and DFT finished it. No distortion of lower symmetry was looked for, except any that an order of spins or orbitals brings, so the crystal may be unstable against one.", "The values with spin–orbit coupling rest on a further run, with no atom moved. All the others leave it out. In our tests on six compounds, our DFT code and VASP differed by 0.01 eV per atom on average in the coupling's effect on the formation energy.", "The hull is built from a list of measured and predicted phases of these elements, in the same method. Most of those were relaxed by a learned potential and then loosely by DFT, which in a few left the potential's cell as it was.", "Without spin–orbit coupling, which lowers free atoms of Tl, Pb, Bi and Po, the cohesive energy is too high.", "A label such as Cl1 counts that element's sites, in the structure's order.", "The formation energy is relative to hcp Tl, hcp Cd, fcc In and Cl₂ molecules.", "Our list of phases has no other structure of this formula, so none was compared.", "Without spin–orbit coupling, the gap in r²SCAN+rVV10 of a halide of Tl or Pb is typically about 10% too narrow."], "values": {"formation_energy_eV_per_atom": -1.337, "energy_above_hull_meV_per_atom": 82, "cohesive_energy_eV_per_atom": 2.85, "band_gap_eV": 2.96, "gap_is_direct": false, "least_direct_gap_eV": 3.24, "density_g_per_cm3": 4.19, "volume_Å3_per_atom": 27.33, "magnetic_order": "none", "formation_energy_with_spin_orbit_eV_per_atom": -1.32, "band_gap_with_spin_orbit_eV": 2.95, "least_direct_gap_with_spin_orbit_eV": 3.23, "dimensions_of_bonding": 3, "is_polar": false, "nearest_neighbours_Å": {"Cd–Cl": 2.48, "In–Cl": 2.5, "Tl–Cl": 3.14}, "neighbours": {"Tl": "6 Cl (2 at 3.14 and 4 at 3.21 Å)", "Cd": "5 Cl at 2.48 to 2.76 Å [distorted CdCl₅ trigonal bipyramid]", "In": "6 Cl (2 at 2.50 and 4 at 2.54 Å) [InCl₆ octahedron, angles 87 to 93°]", "Cl1": "1 In at 2.50 Å and 1 Cd at 2.56 Å (In–Cl–Cd 116°)", "Cl2": "2 Cd at 2.48 and 2.76 Å (101° apart) and 1 Tl at 3.14 Å", "Cl3": "1 In at 2.54 Å, 1 Cd at 2.57 Å (In–Cl–Cd 135°) and 1 Tl at 3.21 Å"}, "lowest_mixture_of_other_formulas": [{"formula": "TlCdCl3", "space_group": "Pnma", "share_of_atoms": 0.417, "formation_energy_eV_per_atom": -1.38, "structure_is_from": "the Materials Project"}, {"formula": "InCl3", "space_group": "C2/m", "share_of_atoms": 0.333, "formation_energy_eV_per_atom": -1.461, "structure_is_by_analogy": true}, {"formula": "CdCl2", "space_group": "R-3m", "share_of_atoms": 0.25, "formation_energy_eV_per_atom": -1.429, "structure_is_from": "the Materials Project"}], "energy_above_that_mixture_meV_per_atom": 82}, "structure": {"cell": {"a": 9.619, "b": 7.914, "c": 8.866, "beta": 103.64}, "sites": [["Tl", "2a", 0, 0, 0], ["Cd", "4i", 0.436, 0, 0.7664], ["In", "2c", 0, 0, 0.5], ["Cl", "4i", 0.2605, 0, 0.5003], ["Cl", "4i", 0.324, 0, 0.991], ["Cl", "8j", 0.0509, 0.2201, 0.7141]], "relaxed_in": "r²SCAN+rVV10", "before_relaxation": {"source": "a calculated one from the Alexandria database", "space_group": "C2/m", "cell": {"a": 9.94, "b": 8.151, "c": 9.036, "beta": 103.28}, "sites": [["Tl", "2a", 0, 0, 0], ["Cd", "4i", 0.4363, 0, 0.7716], ["In", "2c", 0, 0, 0.5], ["Cl", "4i", 0.2565, 0, 0.514], ["Cl", "4i", 0.3268, 0, 0.9959], ["Cl", "8j", 0.0387, 0.2179, 0.7135]]}}, "notes_on_the_results": {"notes": ["Through its 6 Cl, Tl shares edges with 2 In, and corners with 8 Cd. Through its 5 Cl, Cd shares an edge with 1 Cd, and corners with 4 Tl and 3 In. Through its 6 Cl, In shares edges with 2 Tl, and corners with 6 Cd.", "No moments survive from a start with parallel spins.", "The band gap is indirect, from a point near k = (0.5, 0, −0.36) to Γ. The least direct gap lies at a point near k = (0.39, 0, −0.2). Here k is in the reciprocal axes of the conventional cell."], "on_the_method": {"known_error": "On compounds with a large volume per atom in our tests, it missed measured formation enthalpies by 0.06 eV per atom and volumes by 1.7% on average. Its competing phases and elements may have used any of our builds. Put on one zero, their energies agreed within 0.13 meV per atom in nine of ten, but about one magnetic run in fifty ended in another state."}}, "run_times": {"relaxation_and_ground_state": ["The learned potential PET-MAD, first guess at the structure, which DFT may not use (12 atoms): 9 s on 4 vCPUs (AMD EPYC).", "Our DFT code, r²SCAN+rVV10 single point, 2 runs (12 atoms): 7 s (24 k-points) and 25 s (30 k-points, spin-polarised) on 4 vCPUs (Intel Xeon).", "Our DFT code, r²SCAN+rVV10 relaxation, 2 runs (12 atoms): 10 s (128 k-points, 2 steps) and 15 s (30 k-points, 9 steps) on 16 vCPUs (Intel Xeon).", "Our DFT code, r²SCAN+rVV10 single point with band energies, 2 runs (12 atoms, 30 k-points): 9 s (bands at 30 k-points) and 11 s (bands at 78 k-points) on 16 vCPUs (Intel Xeon).", "Our DFT code, r²SCAN+rVV10 single point with band energies (12 atoms, 30 k-points, bands at 25 k-points): 14 s on 4 vCPUs (Intel Xeon).", "Our DFT code, r²SCAN+rVV10+SOC single point with band energies (12 atoms, 24 k-points, bands at 14 k-points): 15 s on 16 vCPUs (Intel Xeon).", "Together these used 20 vCPU-minutes."]}}